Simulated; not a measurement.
{"formula": "Ba3Se2S", "space_group": "P-3m1", "property": "infrared spectrum", "method": {"name": "r²SCAN+rVV10, from the harmonic vibrations at Γ and the Born charges, with the response to a field in r²SCAN", "program": "dft", "known_error": "In our tests of r²SCAN on 200 measured infrared and Raman lines of 41 crystals, half of the frequencies were within 1.6% and nine in ten within 7%, soft ones worst, but no intensity was compared with a measurement."}, "notes": ["By symmetry, the optical modes are 2A1g + 2Eg, seen in Raman spectra alone; and 3A2u + 3Eu, seen in infrared spectra alone.", "Only a few kinds of bond are examined in naming a mode's motion, so it may also stretch others.", "The lines are at their harmonic, transverse frequencies. Stability away from Γ wasn't calculated. Intensities are areas, averaged over directions and for a mole of the formula as it's written. A relative one has the largest as 100, and is null where symmetry forbids the line. Brackets give the direction of the field that is absorbed. Only the main shares of the kinetic energy are given.", "The remaining notes are on the crystal's structure and ground state.", "The gap in r²SCAN+rVV10 is typically 20 to 30% too narrow, by our tests."], "caution": "Some of these results are doubtful; see the notes after them.", "values": {"infrared_active_lines": 6, "strongest_line_cm-1": 113, "its_intensity_km_per_mol": 547, "total_intensity_km_per_mol": 1515, "highest_polar_longitudinal_frequency_cm-1": 235, "lines": [{"frequency_cm-1": 63, "symmetry": "Eg", "relative_intensity": null, "raman_active": true, "kinetic_energy": "Ba 84%, Se 16%"}, {"frequency_cm-1": 66, "symmetry": "Eu (⊥ c)", "relative_intensity": 0, "raman_active": false, "kinetic_energy": "Ba 93%"}, {"frequency_cm-1": 98, "symmetry": "A1g", "relative_intensity": null, "raman_active": true, "kinetic_energy": "Ba 64%, Se 36%"}, {"frequency_cm-1": 103, "symmetry": "A2u (∥ c)", "relative_intensity": 9, "raman_active": false, "kinetic_energy": "Ba 72%, Se 25%"}, {"frequency_cm-1": 111, "symmetry": "Eg", "relative_intensity": null, "raman_active": true, "kinetic_energy": "Se 84%, Ba 16%", "motion": "stretches Ba–Se"}, {"frequency_cm-1": 113, "symmetry": "Eu (⊥ c)", "relative_intensity": 100, "raman_active": false, "kinetic_energy": "Se 69%, Ba 31%", "motion": "stretches Ba–Se"}, {"frequency_cm-1": 121, "symmetry": "A2u (∥ c)", "relative_intensity": 65, "raman_active": false, "kinetic_energy": "Ba 47%, Se 40%", "motion": "stretches Ba–Se"}, {"frequency_cm-1": 157, "symmetry": "Eu (⊥ c)", "relative_intensity": 84, "raman_active": false, "kinetic_energy": "S 91%", "motion": "stretches Ba–S"}, {"frequency_cm-1": 162, "symmetry": "A1g", "relative_intensity": null, "raman_active": true, "kinetic_energy": "Se 64%, Ba 36%", "motion": "stretches Ba–Se"}, {"frequency_cm-1": 211, "symmetry": "A2u (∥ c)", "relative_intensity": 19, "raman_active": false, "kinetic_energy": "S 79%", "motion": "stretches Ba–S"}]}, "structure": {"cell": {"a": 4.621, "c": 11.323}, "sites": [["Ba", "1a", 0, 0, 0], ["Ba", "2d", "1/3", "2/3", 0.3405], ["Se", "2d", "1/3", "2/3", 0.8298], ["S", "1b", 0, 0, 0.5]], "relaxed_in": "r²SCAN+rVV10", "starting_structure": "a calculated one from the Open Quantum Materials Database"}, "ground_state": {"method": "r²SCAN+rVV10", "program": "dft", "energy_above_hull_meV_per_atom": 4, "magnetic_order": "none"}, "notes_on_the_results": {"notes": ["The second strongest line, at 157 cm⁻¹, is 84% as strong as the strongest, so a small error could make them change places.", "The Born charges, as means over directions and each element's atoms, are 2.55 for Ba, −2.50 for Se and −2.64 for S."]}, "run_times": {"this_property": ["r²SCAN+rVV10 finite-difference Γ-point phonons with their ground state (6 atoms, 72 k-points): 17 s on 16 vCPUs (AMD EPYC).", "r²SCAN DFPT permittivity and Born charges with their ground state (6 atoms, 72 k-points, further k-points of its own for the field's response): 31 s on 4 vCPUs (AMD EPYC).", "Together these used 6.6 vCPU-minutes."]}}